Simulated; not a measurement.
{"formula": "Y2AgGa3", "space_group": "Cm", "property": "electric field gradients and quadrupole couplings", "method": {"name": "r²SCAN", "program": "dft", "known_error": "In our tests on 74 crystals, none a known magnet or with a U, 83 quadrupole couplings lay typically 10% from the measured ones, but small ones can be far off, and in four salts with nearly degenerate d orbitals Fe's Mössbauer splittings were mostly 1.6 to 3 times too large."}, "notes": ["The gradients are for atoms at rest. Vzz is the tensor's principal value of largest size. A coupling is the size of eQVzz/h, for the isotope's tabulated quadrupole moment Q (Stone, IAEA, INDC(NDS)-0833, 2021). A site's number counts its element's sites in the structure's order.", "The gradients are those of the magnetic state, whose order, uneven filling of the orbitals or slight distortion can give a site a gradient or an asymmetry that the structure's symmetry forbids. Where it makes a site's atoms differ, the largest is given. An NQR line leaves out the hyperfine field of that order, which would split it."], "caution": "Some of these results are doubtful; see the notes after them.", "values": {"sites": {"Y1": {"Vzz_1e21_V_per_m2": -2.49, "asymmetry": 0.38}, "Y2": {"Vzz_1e21_V_per_m2": 2.45, "asymmetry": 0.69}, "Ag": {"Vzz_1e21_V_per_m2": 7.46, "asymmetry": 0.24}, "Ga1": {"Vzz_1e21_V_per_m2": -2.29, "asymmetry": 0.16, "Vzz_axis": "at 38° to its shortest bond (to Ga)", "isotope": "69Ga", "quadrupole_coupling_size_MHz": 9.45, "highest_NQR_line_MHz": 4.75}, "Ga2": {"Vzz_1e21_V_per_m2": 7.37, "asymmetry": 0.67, "Vzz_axis": "at 62° to its shortest bond (to Ga)", "isotope": "69Ga", "quadrupole_coupling_size_MHz": 30.5, "highest_NQR_line_MHz": 16.3}, "Ga3": {"Vzz_1e21_V_per_m2": -4.1, "asymmetry": 0.59, "Vzz_axis": "at 59° to its shortest bond (to Ga)", "isotope": "69Ga", "quadrupole_coupling_size_MHz": 17.0, "highest_NQR_line_MHz": 8.97}}}, "structure": {"cell": {"a": 10.519, "b": 4.446, "c": 7.229, "beta": 133.17}, "sites": [["Y", "2a", 0, 0, 0], ["Y", "2a", 0.0652, 0, 0.5682], ["Ag", "2a", 0.3646, 0, 0.5687], ["Ga", "2a", 0.3683, 0, 0.1564], ["Ga", "2a", 0.6915, 0, 0.4038], ["Ga", "2a", 0.6965, 0, 0.989]], "relaxed_in": "r²SCAN", "starting_structure": "a calculated one from the Alexandria database"}, "ground_state": {"method": "r²SCAN", "program": "dft", "energy_above_hull_meV_per_atom": 30, "magnetic_order": "ferromagnetic"}, "notes_on_the_results": {"notes": ["By Löwdin's projections, Ga1's p orbital along the axis of Vzz holds 0.85 electrons, and the two across it 0.81 each on average; Ga2's p orbital along the axis of Vzz holds 0.72 electrons, and the two across it 0.93 each on average; Ga3's p orbital along the axis of Vzz holds 0.90 electrons, and the two across it 0.77 each on average. These counts move charge from anions to cations, so they compare only between sites with like neighbours, and to about 0.03 electron. In our tests such counts followed large changes of a gradient, but not always those of about 10%.", "At Y1, Y2 and Ag, a coarser mesh of k-points may change the gradient by up to a quarter, or by 0.04 × 10²¹ V/m² where it is small.", "The remaining notes are on the crystal's structure and ground state.", "Another structure of this formula, one built by analogy with a form of Er₂CoGa₃, in space group P6_3/mmc, lies 12 meV per atom below the crystal.", "DFT often gives a metal weak moments that the real one lacks, so this one's may not be real."]}, "run_times": {"this_property": ["r²SCAN single point with electric field gradients, 2 runs (6 atoms, spin-polarised): 2.1 min (1,440 k-points) and 5.0 min (3,240 k-points) on 16 vCPUs (Intel Xeon).", "r²SCAN single point (6 atoms, 768 k-points, spin-polarised): 94 s on 16 vCPUs (Intel Xeon).", "Together these used 2.3 vCPU-hours."]}}